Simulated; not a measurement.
{"formula": "NiPd2Cu6", "space_group": "C2/m", "property": "orbital make-up of the electronic states", "method": {"name": "r²SCAN, with Löwdin's projections of the states", "program": "our DFT code", "known_error": "In our tests on 61 crystals, our DFT code and VASP agreed within 0.05 eV on a centre and 1 point on a share nine times in ten, but another choice of orbitals often changes a share by 10 to 60% of itself, and typically moves a centre by 0.1 eV, or by 0.3 for an early metal's d and 0.7 for a metal's p."}, "notes": ["Our DFT code projects the states on free atoms' orbitals, made orthogonal by Löwdin's method, and our own script averages over energy, so counts and shares are approximate.", "A shell's centre is the mean energy of the middle 80% of its filled states, over all its element's atoms, and its marks are the means around their 10% and 90% points. Its count includes its share of the bonds, so a formally empty shell has one too.", "Energies are from the Fermi level, and states are counted down to −12 eV. A shell may have gaps between its marks, so its centre is a mean and needn't be a level. Weight in a distant band can pull a mark far out, and the centre too.", "Densities of states are of both spins, and are converged to about 5%, except beside narrow peaks and in dips. Those at the Fermi level are averaged over about 0.1 eV, so beside a steep edge they take in its tail.", "The rest of the states lies in shells that aren't named, such as most elements' outer s, or in no orbital, as between the atoms. Most metals' empty p shells aren't projected on, so their neighbours' counts and shares take in part of that weight.", "The remaining notes are on the crystal's structure and ground state.", "r²SCAN can give a metal moments that are too large, or that the real one lacks, and can choose the wrong order."], "values": {"filled_shells": {"Ni 3d": {"electrons_per_atom": 8.9, "centre_eV": -1.52, "lower_mark_eV": -3.7, "upper_mark_eV": -0.5}, "Pd 4d": {"electrons_per_atom": 9.5, "centre_eV": -3.15, "lower_mark_eV": -5.1, "upper_mark_eV": -1.0}, "Cu 3d": {"electrons_per_atom": 9.8, "centre_eV": -2.72, "lower_mark_eV": -4.3, "upper_mark_eV": -1.4}}, "states_at_the_fermi_level_per_eV_per_atom": 0.36, "mean_states_per_eV_per_atom_in_ranges_from_the_fermi_level": {"−1.5 to 0 eV": 1.29, "−0.3 to 0 eV": 0.4, "0 to 0.3 eV": 0.35, "0 to 1.5 eV": 0.32}, "shares_at_the_fermi_level_percent": {"Ni 3d": 28, "Cu 3d": 19, "Pd 4d": 16, "the rest": 37}, "states_at_the_fermi_level_per_eV_per_atom_of_its_element": {"Ni 3d": 0.91, "Pd 4d": 0.25, "Cu 3d": 0.1}}, "structure": {"cell": {"a": 10.94, "b": 3.628, "c": 5.817, "beta": 108.38}, "sites": [["Ni", "2a", 0, 0, 0], ["Pd", "4i", 0.4429, 0, 0.6726], ["Cu", "4i", 0.1159, 0, 0.6763], ["Cu", "4i", 0.2236, 0, 0.3271], ["Cu", "4i", 0.3309, 0, 0.0014]], "relaxed_in": "r²SCAN", "starting_structure": "a calculated one from the Alexandria database"}, "ground_state": {"method": "r²SCAN", "program": "our DFT code", "energy_above_hull_meV_per_atom": 45, "magnetic_order": "antiferromagnetic"}, "notes_on_the_results": {"notes": ["Within 1.5 eV of the Fermi level the density of states, per eV and atom and averaged over about 0.1 eV, is highest (2.28) at −1.45 eV. Within 1.5 eV of the Fermi level it is lowest (0.27) at the upper end of that range."]}, "run_times": {"this_property": ["Our DFT code, r²SCAN single point with density of states (18 atoms, 240 k-points, 1,512-point k-mesh for the density of states, spin-polarised): 5.4 min on 16 vCPUs (AMD EPYC)."]}}